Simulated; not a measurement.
{"formula": "Sr2UVO6", "space_group": "P2_1/c", "property": "refractive index and optical absorption", "method": {"name": "r²SCAN+U by independent particles, moved to HSE06's gap, without excitons, local fields, phonons or spin–orbit coupling", "program": "dft", "known_error": "We have no test on magnets, and in our tests on 54 other crystals with direct gaps over 1.2 eV, it missed the refractive index measured below the gap by 3% on average."}, "notes": ["Spin–orbit coupling, which is left out, splits a partly filled f shell, and may change the gap and this spectrum markedly.", "The onsets share the error of HSE06's gap. We have no test on such magnets, and in our tests on four magnetic dioxides of actinides HSE06 missed the measured gap by 0.3 eV on average.", "Coordinates of k are in the reciprocal axes of the conventional cell.", "The remaining notes are on the crystal's structure and ground state.", "The ground state's moments on uranium are the spins alone, without the orbital moments that spin–orbit coupling brings. The real moments on uranium, and their order, may be quite different, or they may vanish.", "In our tests on oxides, the gap in r²SCAN with a U missed measured ones by 0.5 eV on average, and was about as often too wide as too narrow.", "r²SCAN+U can choose the wrong magnetic order, or give one to a crystal that really has none."], "caution": "Some of these results are doubtful; see the notes after them.", "values": {"refractive_index_at_long_wavelengths": 2.05, "electronic_permittivity": 4.21, "refractive_index_at_589_nm": 2.11, "refractive_index_at_589_nm_by_polarisation": {"at 59° from a": 2.1, "along b": 2.11, "at 24° from c": 2.11}, "birefringence_at_long_wavelengths": 0.019, "birefringence_at_589_nm": 0.018, "abbe_number": 25, "onset_of_direct_absorption_at_1_per_μm_eV": 3.12, "onset_above_band_gap_eV": 0.13, "onset_of_direct_absorption_at_10_per_μm_eV": 4.06, "direct_absorption_at_589_nm_per_μm": 0, "efficiency_of_an_ideal_solar_cell_0.5_μm_thick_by_direct_absorption_percent": 1.8}, "structure": {"cell": {"a": 5.763, "b": 5.781, "c": 10.036, "beta": 124.69}, "sites": [["Sr", "4e", 0.2576, 0.0304, 0.7515], ["U", "2a", 0, 0, 0], ["V", "2d", 0.5, 0, 0.5], ["O", "4e", 0.1835, 0.0153, 0.2522], ["O", "4e", 0.2601, 0.7052, 0.0364], ["O", "4e", 0.3312, 0.2222, 0.0347]], "relaxed_in": "r²SCAN+U (U = 1 eV on uranium and 1 eV on V)", "starting_structure": "a calculated one from the Alexandria database"}, "ground_state": {"method": "r²SCAN+U", "program": "dft", "energy_above_hull_meV_per_atom": 0, "magnetic_order": "antiferromagnetic", "kind_of_order_is_decided_in_this_method": false}, "notes_on_the_results": {"notes": ["Every transition is moved up by 1.53 eV, which makes the least direct gap 3.03 eV, as in HSE06. The band gap in HSE06 is 2.99 eV, and without phonons nothing is absorbed between the two.", "The transition across r²SCAN+U's least direct gap, at the zone-boundary point k = (0, 0, 0.5), is forbidden or nearly so: its Kane energy 2|p|²/m is under 0.01 eV. No transition at that point up to 3.0 eV higher has a mean Kane energy of 1 eV.", "Some polarisation reaches 1 per μm at 3.08 eV, but from 3.39 to 3.63 eV none does, and only at 3.95 eV do they all. The first polarisation lies along b and the last along b, 0° apart. In between, the strongest absorption falls back to 0.16 per μm, at 3.56 eV.", "Up to 10 eV, the mean ε₂, smoothed by 0.1 eV, has 5 peaks, of which the lowest in energy and the most prominent are 2.7 at 4.2 eV, 4.1 at 6.4 eV, 4.0 at 7.6 eV and 5.9 at 9.6 eV.", "Sunlight (AM1.5G) offers 1.9 mA/cm² above the band gap of 2.99 eV, of which a film 500 nm thick on a mirror, with no reflection at its front, absorbs 0.7. With only the radiative loss of a perfect absorber with that gap, a film's efficiency would be 1.8%. That is as uncertain as the absorption near the edge.", "The shift exceeds the gap that it corrects, so the strength of the absorption near the edge is uncertain. Where that absorption is strong, the index is uncertain too, even at long wavelengths. In a magnet one shift for all transitions is crude, and those within an ion's own shell, which colour many such crystals, are missing. With uranium, spin–orbit coupling could lower the edge by anything from almost nothing to about 1.2 eV, and no value from this spectrum is corrected for that. If p, d or f levels of uranium form a band edge, spin–orbit coupling mixes them, which can brighten a weak or forbidden transition, though not one that parity forbids, and can shrink the spread between polarisations. r²SCAN+U misplaces the f levels of uranium, so the transitions from or to them are unreliable.", "A weaker band lies below the main absorption, and the onset at 1 per μm may be either's.", "The remaining notes are on the crystal's structure and ground state.", "The magnetic order is undecided, since the lowest states are too close to rank with confidence.", "The gap depends on the order: in r²SCAN+U and on the same k-points, another state, with a net moment of 3.0 μB per formula unit, has a gap that is 0.35 eV narrower."]}, "run_times": {"this_property": ["HSE06 single point with band energies, 2 runs (20 atoms, 24 k-points, bands at 5 k-points, spin-polarised): 9.3 to 15 min each on 16 vCPUs (Intel Xeon).", "PBEsol+U single point, 2 runs (20 atoms, 8 k-points, spin-polarised): 15 to 27 s each on 4 vCPUs (Intel Xeon).", "PBEsol+U search for the lowest filling of the orbitals (20 atoms, 8 k-points, spin-polarised, light settings): 94 s on 4 vCPUs (Intel Xeon).", "r²SCAN+U single point with independent-particle optics, 2 runs (20 atoms, 150 k-points, spin-polarised): 75 s (1 k-point for the optics, 83 empty bands) and 32 min (114 empty bands, k·p interpolation between the k-points) on 16 vCPUs.", "Together these used 16 vCPU-hours."]}}